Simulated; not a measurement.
{"formula": "CsYbAlTe3", "space_group": "Cmcm", "property": "optical response and colour of a metal", "method": {"name": "r²SCAN+rVV10", "program": "dft", "known_error": "In our tests on 21 metals, its reflectance near 633 nm missed the measured one by 4 percentage points in the median, but by 19 to 28 in copper, TiN and AuAl₂, and in an earlier test by 38 in VN."}, "notes": ["The spectrum is that of independent particles, without local fields or spin–orbit coupling. The free electrons' damping isn't calculated, but taken as 0.1 eV. The transitions between bands are smeared by 0.1 eV, and their lifetimes, which would smooth peaks and dips, are left out.", "A reflectance is a flat surface's at normal incidence, and the colour is that of its mirror reflection in daylight. They and ε are means over polarisations. The film is free-standing and has that mean ε, and the sunlight is AM1.5G. The sphere is far smaller than the wavelength, and a value for a range is a mean over photon energy.", "Correlation, which makes the electrons of a narrow f band heavier, is left out, so the real plasma energies are probably lower. r²SCAN+rVV10 misplaces the f levels of Yb, so the transitions from or to them are unreliable.", "The lowest plasmon is taken as the first energy at which ε₁ rises through zero with an ε₂ under 2, or under 5 if that zero is sharp. The strongest peak of energy loss can lie far higher. Over 8 eV ε₁ often grazes zero, so the plasmon can be many eV wide, and another zero could have counted. Its energy hasn't been tested against measurement.", "The remaining notes are on the crystal's structure and ground state.", "r²SCAN binds trivalent Yb too weakly, by about 0.6 eV for each Yb atom beyond its usual error, and divalent YbCl₂ by 0.4, in our tests against measurement."], "caution": "The crystal's structure or ground state is in some doubt; see the notes after the results.", "values": {"unscreened_plasma_energy_of_free_electrons_eV": 0.75, "least_unscreened_plasma_energy_over_polarisations_eV": 0.12, "polarisation_of_plasmon_and_onset": "along a", "lowest_plasmon_eV": 10.62, "interband_onset_eV": null, "reflectance_percent": {"450 nm": 21, "550 nm": 19, "633 nm": 19, "650 nm": 19}, "permittivity_at_633_nm": {"ε1": 6.2, "ε2": 1.2}, "interband_ε2": {"0.5 eV": 1.9, "0.75 eV": 1.5, "1 eV": 0.78, "1.25 eV": 1.5, "1.5 eV": 1.5, "2 eV": 1.1, "3 eV": 0.89, "5 eV": 10}, "colour_CIELAB": {"L*": 51, "a*": 0, "b*": -3, "C*": 3}, "sunlight_absorbed_by_an_opaque_piece_percent": 80, "daylight_through_a_10_nm_film_percent": 82, "width_of_hyperbolic_range_eV": 0.0, "absorption_of_a_small_sphere_in_water_um2_per_um3": {"400 to 700 nm": 2.6, "700 to 1350 nm": 2.2}, "mean_interband_ε2_from_800_to_2500_nm": 1.4}, "structure": {"cell": {"a": 4.415, "b": 16.855, "c": 11.81}, "sites": [["Cs", "4c", 0, 0.2594, 0.25], ["Yb", "4a", 0, 0, 0], ["Al", "4c", 0, 0.5428, 0.25], ["Te", "4c", 0, 0.9454, 0.25], ["Te", "8f", 0, 0.3756, 0.5642]], "relaxed_in": "r²SCAN+rVV10", "starting_structure": "a calculated one from the Open Quantum Materials Database"}, "ground_state": {"method": "r²SCAN+rVV10", "program": "dft", "energy_above_hull_meV_per_atom": 29, "magnetic_order": "none"}, "notes_on_the_results": {"notes": ["The free electrons' plasma energy is 0.75 eV (1.2 along a, 0.1 along b and 0.5 along c). The plasmon is given for light polarised along a, where the crystal conducts best. That polarisation's ε₁ first rises through zero at 0.44 eV, but with an ε₂ of 6.0 that is too damped to count as a plasmon. The lowest zero that is sharp, or has little loss, is the plasmon at 10.62 eV.", "Up to 8 eV, the mean ε₂ of the transitions between bands has local peaks of 1.7 at 1.4 eV and 11 at 4.9 eV. For light polarised along a, the ε₂ of the transitions between bands is already over 1 at 0.3 eV, the lowest energy that is looked at, so no onset is given. But it falls under 1 higher up. Counting only energies below 5 eV, it stays there longest from 2.46 eV, and that stretch ends at 2.80 eV. A clear window, in which it stays under 1 just above the plasmon, is looked for only where the plasmon lies under 5 eV.", "Between 0.5 and 5 eV, a small sphere of it in water absorbs with its most prominent peak at 2.36 eV, where its cross-section for each volume is 2.9 μm² per μm³ and ε is 6.7 + 1.5i for the polarisation that absorbs most. By 5 eV that cross-section has risen further, to 35. The sphere's plasmon needs ε₁ near −3.5 and a small ε₂.", "From 5.01 eV to 5.87 eV, ε₁ is negative for one polarisation and positive for another, and that is the widest of several such stretches. But to count as hyperbolic it has to be larger in size than ε₂ in both, and no such range is 0.05 eV wide. Within that stretch it comes nearest at 5.44 eV, where ε is 4.8 + 7.7i along a, 5.0 + 11i along b and −0.51 + 8.0i along c.", "The remaining notes are on the crystal's structure and ground state.", "r²SCAN puts ytterbium's filled 4f states too high, which often closes a gap. In that functional the crystal's electrons nearly fill whole bands, so the real one may well be a semiconductor.", "Spin–orbit coupling takes the ground state's density of states at the Fermi level from 0.43 to 1.92 per eV per atom. So large a change may come from a sharp peak, and is then unreliable."]}, "run_times": {"this_property": ["r²SCAN+rVV10 single point with independent-particle optics (12 atoms, 144 k-points, 211 bands, k·p interpolation between the k-points): 2.8 min on 16 vCPUs (Intel Xeon)."]}}